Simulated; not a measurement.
{"formula": "ZrFe3Si2", "space_group": "C2/m", "property": "Bader charges", "method": {"name": "r²SCAN, with Bader's analysis of the density", "program": "our DFT code", "known_error": "In our tests on over 100 crystals, our DFT code's and VASP's mean charges of an element differed by 0.01 e in the median, and by about 0.3 e at most, in perchlorates, where our DFT code's match a calculation with all the electrons."}, "notes": ["Sites are numbered by element in the order of the structure's list, and are given only where an element's atoms differ by 0.05 e or more.", "A Bader charge is not an oxidation state: in a salt it's usually smaller, and in an alloy it also counts how the atoms share the space.", "Our own script averages the atoms' charges, and gives any maximum of the density on a bond between two like atoms of a non-metal or metalloid to those atoms.", "Electrons between the atoms, as in an electride, count as an atom's unless the density has a maximum there.", "The remaining notes are on the crystal's structure and ground state.", "r²SCAN puts the magnetic metals Cr, Fe and Co too low in energy beside many of their compounds, so one that has been made can seem unstable, most of all where that element is among its competing phases.", "r²SCAN can give a metal moments that are too large, or that the real one lacks, and can choose the wrong order."], "structure": {"cell": {"a": 15.465, "b": 3.825, "c": 8.81, "beta": 108.68}, "sites": [["Zr", "2a", 0, 0, 0], ["Zr", "4i", 0.1548, 0, 0.7269], ["Fe", "2d", 0, 0.5, 0.5], ["Fe", "4i", 0.0433, 0, 0.3646], ["Fe", "4i", 0.2049, 0, 0.3983], ["Fe", "4i", 0.3216, 0, 0.0224], ["Fe", "4i", 0.3726, 0, 0.788], ["Si", "4i", 0.2014, 0, 0.1258], ["Si", "4i", 0.3578, 0, 0.5137], ["Si", "4i", 0.4639, 0, 0.2097]], "relaxed_in": "r²SCAN", "starting_structure": "a calculated one from the Alexandria database"}, "values": {"mean_charges_e": {"Zr": 1.62, "Fe": -0.15, "Si": -0.58}, "charges_of_unlike_sites_e": {"Fe1": -0.26, "Fe2": -0.01, "Fe3": -0.1, "Fe4": -0.48, "Fe5": 0.02, "Si1": -0.47, "Si2": -0.46, "Si3": -0.8}, "mean_basin_volumes_Å3": {"Zr": 13.9, "Fe": 12.5, "Si": 15.5}}, "ground_state": {"method": "r²SCAN", "program": "our DFT code", "energy_above_hull_meV_per_atom": 28, "magnetic_order": "antiferromagnetic"}, "run_times": {"this_property": ["Our DFT code, r²SCAN single point with Bader charges (36 atoms, 225 k-points, spin-polarised): 4.5 min on 16 vCPUs (AMD EPYC)."]}}